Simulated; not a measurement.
{"formula": "C8H14ClGaN6S2", "space_group": "P-1", "property": "doping limits", "method": {"name": "r²SCAN+rVV10 supercells of the charged native defects, at one k-point, corrected for their size, and set against HSE06's band edges", "program": "VASP 6.6.1, with our DFT code for the band edges and the permittivity, and pydefect 0.10.1 for the correction", "known_error": "Where two crystals' limits differed by 0.75 eV or more, the one with the lower value had reached the higher measured carrier density in 26 of 26 p-type pairs, mostly against three oxides, and 36 of 47 n-type ones, and in wide gaps the limits can be too hopeful by 0.7 eV or more."}, "notes": ["A limit is the Fermi level at which the first of these native defects costs nothing, and says nothing of whether a dopant dissolves or is shallow. The growth may be as rich in Cl as the element is at 0 K, and isn't limited by the hot gas."], "caution": "Some of these results are doubtful; see the notes after them.", "values": {"host_band_gap_eV": 2.27, "p_type_limit_above_valence_band_eV": 0.57, "n_type_limit_below_conduction_band_eV": 0.38, "growth_for_these_limits": "the one that needs the least gas"}, "structure": {"cell": {"a": 7.432, "b": 8.3, "c": 12.78, "alpha": 71.93, "beta": 87.4, "gamma": 63.33}, "sites": [["Ga", "2i", 0.0586, 0.1718, 0.1995], ["C", "2i", 0.0292, 0.8267, 0.2345], ["C", "2i", 0.0585, 0.3017, 0.7665], ["C", "2i", 0.2068, 0.7694, 0.3089], ["C", "2i", 0.2396, 0.7585, 0.9803], ["C", "2i", 0.237, 0.1644, 0.5373], ["C", "2i", 0.3285, 0.5693, 0.3809], ["C", "2i", 0.4687, 0.0165, 0.3213], ["C", "2i", 0.4913, 0.7768, 0.0878], ["N", "2i", 0.0433, 1.0002, 0.8347], ["N", "2i", 0.1962, 0.9326, 0.913], ["N", "2i", 0.2557, 0.9044, 0.3017], ["N", "2i", 0.3672, 0.9997, 0.6288], ["N", "2i", 0.3829, 0.6809, 0.0655], ["N", "2i", 0.4246, 0.8716, 0.357], ["H", "2i", 0.0151, 0.561, 0.2983], ["H", "2i", 0.0483, 0.325, 0.8468], ["H", "2i", 0.123, 0.1344, 0.509], ["H", "2i", 0.1629, 0.2917, 0.5626], ["H", "2i", 0.2199, 0.2324, 0.7572], ["H", "2i", 0.2653, 0.5416, 0.4598], ["H", "2i", 0.3238, 0.1934, 0.4693], ["H", "2i", 0.3288, 0.8921, 0.6574], ["H", "2i", 0.3307, 0.4693, 0.3414], ["H", "2i", 0.3847, 0.9179, 0.0907], ["H", "2i", 0.4176, 0.3101, 0.8326], ["H", "2i", 0.4258, 0.5439, 0.1117], ["H", "2i", 0.41, 0.2062, 0.9762], ["H", "2i", 0.4825, 0.543, 0.399], ["S", "2i", 0.1228, 0.6208, 0.97], ["S", "2i", 0.3332, 0.229, 0.2114], ["Cl", "2i", 0.1532, 0.7201, 0.6782]], "relaxed_in": "r²SCAN+rVV10", "starting_structure": "a measured one from the Crystallography Open Database"}, "ground_state": {"method": "r²SCAN+rVV10", "program": "our DFT code", "energy_above_hull_meV_per_atom": 221, "magnetic_order": "none"}, "notes_on_the_results": {"notes": ["The limits are from vacancies of Ga, C, N, H, S and Cl; the vacancy of a whole C₈N₆H₁₄S₂ group; interstitial Ga, C, N, H, S and Cl; the antisites Ga on C, Ga on N, Ga on H, Ga on S, Ga on Cl, C on Ga, C on N, C on H, C on S, C on Cl, N on Ga, N on C, N on H, N on S, N on Cl, H on Ga, H on C, H on N, H on S, H on Cl, S on Ga, S on C, S on N, S on H, S on Cl, Cl on Ga, Cl on C, Cl on N, Cl on H and Cl on S. Of the sites of C, N and H, only three each were calculated. Net charges are in brackets, with any spin. The elements' usual charges are no guide here, so each is taken with its electrons paired at growing charges of both signs, up to one that is too great for it, and beyond 4 only as far as its ions' full charges lead. Unpaired electrons are tried where one of those states has a level for them. A listed state needn't be the defect's stable one anywhere in the gap, and at a high charge may include carriers that the host traps beside it. A defect that rebuilds its bonds in a way that wasn't calculated may cost less, which would make a limit too hopeful. No group was calculated as an interstitial. The supercell has 192 atoms, and its images lie 13.2 Å apart. There, at one mean-value k-point, away from Γ, VASP relaxed 712 defect structures with PBEsol, and then, with r²SCAN+rVV10, each defect's best at each charge that it held. A relaxation stops, often at its first step in the second functional, once it is predicted to gain under 4 meV more in the first or 8 meV in the second, and that gain is counted. One that runs out of steps may have up to 50 meV left. The size correction (after Kumagai and Oba) uses a static permittivity of 3.3 to 5.5 by axis.", "Aligned by the mean electrostatic potential, HSE06's valence-band top lies 0.36 eV below r²SCAN+rVV10's, and its conduction-band bottom 0.30 eV above r²SCAN+rVV10's, whose gap is 1.61 eV with the supercell's settings. The chemical potentials are bounded by the crystal's competing phases, calculated in our DFT code with r²SCAN+rVV10 at 0 K, and by H₂ and N₂ at 1000 K and 1 bar, with free energies from CODATA and the NIST-JANAF tables. Any lower form of its own formula is ignored. These energies put the crystal 221 meV per atom above its competing phases of other formulas, so it is taken as level with them, which narrows the chemical potentials' range or fixes them. No growth is in equilibrium with so unstable a crystal. Its own atoms' chemical potentials are on average 0.22 eV higher than those that are used, and one element's may be many times that, which could shift a limit either way.", "p-type limit: 0.57 eV, counted from the valence-band top into the gap. With the Fermi level there, interstitial H (+) and S on N (+) cost nothing. This is with chemical potentials, counted from the elements at 0 K, of −2.32 eV for Ga, 0.00 eV for C, −0.09 eV for N, −0.49 eV for H, −0.06 eV for S and −2.20 eV for Cl, in equilibrium with elemental C, solid C₃H₆N₆, solid NH₄Cl from the Materials Project, solid (NH₄)₂S from OQMD and solid Ga₂(NH₃)₂S₃ from OQMD. By these energies the crystal can't form from H₂ and N₂ at 1000 K and 1 bar (−0.71 eV for H and −1.03 eV for N), so the growth that needs the least of those gases is taken, whether or not it is the best. For p-type doping it is usually the worst. The limit depends on how stable solid (NH₄)₂S really is, for which only a predicted structure was used.", "In that growth, with the Fermi level at the valence-band top, the formation energies, in the order in which the donors would pin it, are −0.57 eV for interstitial H (+), −0.57 eV for S on N (+), −0.13 eV for the N vacancy (+), −0.07 eV for the Cl vacancy (+), 0.02 eV for N on C (+), 0.55 eV for H on S (+), 0.70 eV for the H vacancy (+), 1.52 eV for S on C (2+), 0.98 eV for S on H (+), 0.98 eV for C on N (+), 2.66 eV for Ga on N (2+), 3.17 eV for Ga on H (2+), 1.64 eV for Cl on S (+), 3.60 eV for Ga on Cl (2+), 5.65 eV for Ga on S (3+), 4.07 eV for interstitial C (2+), 2.27 eV for N on Cl (+, spin 1/2), 4.65 eV for Cl on N (2+), 2.40 eV for interstitial N (+), 2.59 eV for Ga on N (+, spin 1/2), 2.64 eV for C on Ga (+), 2.67 eV for interstitial Ga (+), 2.69 eV for C on H (+), 2.77 eV for H on C (+), 3.06 eV for interstitial C (+, spin 1/2), 3.21 eV for Ga on H (+, spin 1/2), 3.44 eV for the Ga vacancy (+), 3.64 eV for interstitial Cl (+), 3.72 eV for Ga on Cl (+, spin 1/2), 3.73 eV for Cl on N (+, spin 1/2), 3.88 eV for Ga on C (+), 3.96 eV for Ga on S (+) and 6.12 eV for Cl on C (+). Where a defect costs more at a greater charge, by these energies it never takes that charge with the Fermi level in the gap. For the C vacancy (2+), a lower form of interstitial Ga (+), a lower form of interstitial C (2+), interstitial S (2+), a lower form of interstitial Cl (+), a lower form of Ga on C (+), a lower form of Ga on N (2+), a lower form of Ga on H (2+), Ga on S (2+), a lower form of C on H (+), C on Cl (+), N on H (2+), a lower form of H on C (+) and a lower form of Cl on C (+) there is only a rough estimate from PBEsol, by which each would pin the Fermi level later. Interstitial H (+) has 1 N at 1.02 Å.", "n-type limit: 0.38 eV, counted from the conduction-band bottom into the gap. With the Fermi level there, S on Cl (−) costs nothing. This is with chemical potentials, counted from the elements at 0 K, of −1.99 eV for Ga, 0.00 eV for C, −0.13 eV for N, −0.44 eV for H, −0.34 eV for S and −2.34 eV for Cl, in equilibrium with elemental C, solid C₃H₆N₆, solid NH₄Cl from the Materials Project, solid (NH₄)₂S from OQMD, solid Ga₂(NH₃)₂S₃ from OQMD and solid NH₃ from the Materials Project. By these energies the crystal can't form from H₂ and N₂ at 1000 K and 1 bar (−0.71 eV for H and −1.03 eV for N), so the growth that needs the least of those gases is taken, whether or not it is the best. For p-type doping it is usually the worst. The limit depends on how stable solid (NH₄)₂S really is, for which only a predicted structure was used.", "In that growth, with the Fermi level at the conduction-band bottom, the formation energies, in the order in which the acceptors would pin it, are −0.38 eV for S on Cl (−), 0.47 eV for C on N (−), 0.48 eV for the H vacancy (−), 1.38 eV for H on Ga (2−), 0.91 eV for the N vacancy (−), 1.24 eV for C on Ga (−), 1.28 eV for S on Ga (−), 1.34 eV for N on S (−), 1.34 eV for S on N (−), 1.41 eV for S on H (−), 2.88 eV for the Ga vacancy (2−, spin 1/2), 1.49 eV for H on Ga (−, spin 1/2), 1.51 eV for the Cl vacancy (−), 1.60 eV for H on C (−), 1.83 eV for interstitial Cl (−), 3.73 eV for N on Ga (2−), 2.05 eV for Ga on C (−), 4.65 eV for Cl on Ga (2−), 2.37 eV for interstitial N (−), 5.03 eV for Ga on N (2−), 2.81 eV for N on C (−), 2.87 eV for the Ga vacancy (−), 3.19 eV for N on Ga (−, spin 1/2), 4.50 eV for Cl on Ga (−, spin 1/2), 4.77 eV for Ga on S (−) and 5.47 eV for C on H (−). Where a defect costs more at a greater charge, by these energies it never takes that charge with the Fermi level in the gap. For the Ga vacancy (3−), the C vacancy (2−), interstitial Ga (−), interstitial C (2−), interstitial H (−), a lower form of interstitial Cl (−), Ga on N (−), a lower form of C on H (−), C on S (2−), C on Cl (−), a lower form of N on C (−), N on H (2−), N on Cl (2−), H on N (2−), a lower form of S on H (−), Cl on C (−) and Cl on N (2−) there is only a rough estimate from PBEsol, by which each would pin the Fermi level later. S on Cl (−) has 1 H at 2.11 Å and 1 Ga at 2.16 Å, where Cl had 1 Ga at 2.26 Å and 1 H at 2.28 Å, and lies 0.3 Å off the site.", "The Ga vacancy (3+), the Ga vacancy (2+), the C vacancy (4+), the C vacancy (3+), the N vacancy (3+), the N vacancy (2+), the H vacancy (3+), the H vacancy (2+), the S vacancy (2+), the S vacancy (+), the Cl vacancy (3+), the Cl vacancy (2+), the C₈N₆H₁₄S₂ vacancy (2+), the C₈N₆H₁₄S₂ vacancy (+), interstitial Ga (3+), interstitial Ga (2+), interstitial C (4+), interstitial C (3+), interstitial N (3+), interstitial N (2+), interstitial H (3+), interstitial H (2+), interstitial S (4+), interstitial S (3+), interstitial Cl (3+), interstitial Cl (2+), Ga on C (3+), Ga on C (2+), Ga on N (4+), Ga on N (3+), Ga on H (4+), Ga on H (3+), Ga on S (5+), Ga on S (4+), Ga on Cl (4+), Ga on Cl (3+), C on Ga (3+), C on Ga (2+), C on N (3+), C on N (2+), C on H (3+), C on H (2+), C on S (2+), C on S (+), C on Cl (3+), C on Cl (2+), N on Ga (2+), N on Ga (+), N on C (3+), N on C (2+), N on H (4+), N on H (3+), N on S (+), N on Cl (2+), H on Ga (2+), H on Ga (+), H on C (3+), H on C (2+), H on N (2+), H on N (+), H on S (3+), H on S (2+), H on Cl (2+), H on Cl (+), S on Ga (+), S on C (4+), S on C (3+), S on N (3+), S on N (2+), S on H (3+), S on H (2+), S on Cl (+), Cl on Ga (2+), Cl on Ga (+), Cl on C (3+), Cl on C (2+), Cl on N (4+), Cl on N (3+), Cl on H (2+), Cl on H (+), Cl on S (3+) and Cl on S (2+) are left out, since each doesn't hold that charge here, and takes electrons from the valence band or from distant atoms. The C vacancy (4−), the C vacancy (3−), the N vacancy (3−), the N vacancy (2−), the H vacancy (3−), the H vacancy (2−), the S vacancy (2−), the S vacancy (−), the Cl vacancy (3−), the Cl vacancy (2−), the C₈N₆H₁₄S₂ vacancy (2−), the C₈N₆H₁₄S₂ vacancy (−), interstitial Ga (3−), interstitial Ga (2−), interstitial C (4−), interstitial C (3−), interstitial N (3−), interstitial N (2−), interstitial H (3−), interstitial H (2−), interstitial S (2−), interstitial S (−), interstitial Cl (3−), interstitial Cl (2−), Ga on C (3−), Ga on C (2−), Ga on N (4−), Ga on N (3−), Ga on H (2−), Ga on H (−), Ga on S (3−), Ga on S (2−), Ga on Cl (2−), Ga on Cl (−), C on Ga (3−), C on Ga (2−), C on N (3−), C on N (2−), C on H (3−), C on H (2−), C on S (4−), C on S (3−), C on Cl (3−), C on Cl (2−), N on Ga (4−), N on Ga (3−), N on C (3−), N on C (2−), N on H (4−), N on H (3−), N on S (3−), N on S (2−), N on Cl (4−), N on Cl (3−), H on Ga (4−), H on Ga (3−), H on C (3−), H on C (2−), H on N (4−), H on N (3−), H on S (−), H on Cl (2−), H on Cl (−), S on Ga (3−), S on Ga (2−), S on C (2−), S on C (−), S on N (3−), S on N (2−), S on H (3−), S on H (2−), S on Cl (3−), S on Cl (2−), Cl on Ga (4−), Cl on Ga (3−), Cl on C (3−), Cl on C (2−), Cl on N (4−), Cl on N (3−), Cl on H (2−), Cl on H (−) and Cl on S (−) are left out, since each doesn't hold that charge here, and gives electrons to the conduction band or to distant atoms. Whether a defect holds a charge was tested only in PBEsol or r²SCAN, so a state that is left out might be held with the Fermi level between r²SCAN's band edge and HSE06's. A hole or an electron in a wide orbital that is made of a band's own states is taken to move with that band's edge from r²SCAN to HSE06. The formation energies above include that change, which is 0.72 eV for interstitial C (2+), 0.72 eV for interstitial N (+), 0.72 eV for Ga on C (+), 0.72 eV for H on C (+), 0.60 eV for the Cl vacancy (−), 0.60 eV for interstitial N (−), 0.60 eV for C on H (−), 0.60 eV for N on C (−), 0.60 eV for N on S (−) and 0.60 eV for S on N (−).", "The remaining notes are on the crystal's structure and ground state.", "Its volume ends 5% smaller than in the measured structure from which it began. The calculation leaves out thermal and zero-point expansion.", "In our tests on crystals of molecules, so narrow a gap in r²SCAN+rVV10 was typically 25 to 40% narrower than HSE06's, which may itself be too narrow."]}, "run_times": {"this_property": ["Our DFT code, r²SCAN single point, 2 runs (64 atoms): 10 s (18 k-points) and 33 s (75 k-points) on 16 vCPUs (Intel Xeon).", "Our DFT code, r²SCAN single point with band energies, 3 runs (64 atoms): from 30 s (18 k-points, bands at 38 k-points) to 63 s (18 k-points, bands at 95 k-points) on 16 vCPUs (Intel Xeon), summing to 2.2 min.", "Our DFT code, HSE06 single point with band energies (64 atoms, 18 k-points, bands at 2 k-points): 6.1 min on 32 vCPUs (Intel Xeon).", "Our DFT code, r²SCAN DFPT Γ-point phonons, permittivity and Born charges with their ground state (64 atoms, 24 k-points, further k-points of its own for the field's response): 3.7 min on 16 vCPUs (AMD EPYC).", "pydefect, finite-size charge corrections, 788 runs: 2 to 6 s each on 4 vCPUs, summing to 37 min.", "Its runs, timed or not, include those on the perfect crystal, and any on an element, but not those behind its hull of competing phases."]}}